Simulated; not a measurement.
{"formula": "LiAlGe", "space_group": "F-43m", "property": "point defect", "of": {"defect": "Cr on Li's site"}, "method": {"name": "DD-RSH-CAM supercell at one k-point, with the atoms held where r²SCAN left them after a search in PBEsol, and corrected for its size", "program": "VASP 6.6.1, with our DFT code for the band gap and the permittivities, and pydefect 0.10.1 for the correction", "known_error": "Only four levels of V to Ni in semiconductors were checked, which were 0.5 eV from measured ones on average and up to 1.2."}, "notes": ["VASP then ran DD-RSH-CAM on four of the defect's structures and on the perfect cell, with the atoms held. Those are the states that were stable in r²SCAN or might become so, with any other spin that lay lowest in PBEsol but that neither of the two could hold, and the hybrid hasn't tested any other charge. The valence-band top is the perfect cell's highest level, moved by r²SCAN's step from its k-point to the true top, and the gap of 0.4 eV is DD-RSH-CAM's by our DFT code. DD-RSH-CAM's share of exact exchange falls from 100% at short range to 7% at long range, which is the inverse of the crystal's electronic permittivity, and is half way between at 0.4 Å.", "Where Cr has a partly filled d or f shell, its levels are less sure, since its structures and spins come from semilocal functionals, and a hybrid too can misplace such a shell.", "Only the nearest neighbours are listed, so longer bonds may be left out."], "caution": "The crystal's structure or ground state is in some doubt; see the notes after the results.", "structure": {"cell": {"a": 5.968}, "sites": [["Li", "4a", 0, 0, 0], ["Al", "4b", 0.5, 0.5, 0.5], ["Ge", "4c", 0.25, 0.25, 0.25]], "relaxed_in": "r²SCAN", "starting_structure": "a measured one from the Crystallography Open Database"}, "values": {"host_band_gap_eV": 0.36, "stable_charges": [0], "transition_levels": []}, "ground_state": {"method": "r²SCAN", "program": "our DFT code", "energy_above_hull_meV_per_atom": 0, "magnetic_order": "none"}, "notes_on_the_results": {"notes": ["Charges from +3 to −3 were calculated, in a supercell of 48 atoms whose images lie 10.3 Å apart. There, at one mean-value k-point, away from Γ, VASP relaxed 39 defect structures with PBEsol, and then, with r²SCAN, the best at each charge that the defect held. A relaxation stops, often at its first step in the second functional, once it is predicted to gain under 4 meV more in the first or 8 meV in the second, and that gain is counted. One that runs out of steps may have up to 50 meV left. The size correction (after Kumagai and Oba) uses a static permittivity of 16.9.", "The defect is neutral at every Fermi level, with no level found in the gap. No positive state was found to be stable in the gap. No negative state was found to be stable in the gap.", "Counting from the valence-band top, the study from r²SCAN's energies, in HSE06's gap of 0.4 eV, has no level in the gap.", "At a charge of 0, with five unpaired electrons and 97% of the atoms' spin on one Cr, it has 4 Ge at 2.61 Å and 6 Al at 2.97 Å, where Li had 4 Ge at 2.58 Å and 6 Al at 2.98 Å.", "In DD-RSH-CAM some of the charge is in a band at a charge of −1, −2 and −3, so those are left out.", "The remaining notes are on the crystal's structure and ground state.", "Learned potentials relaxed some other structures of this formula and put them higher, and DFT didn't calculate them, so one may still be lower.", "In r²SCAN, a gap as narrow as this crystal's is often half the real one, or less."]}, "run_times": {"this_property": ["Our DFT code, r²SCAN DFPT permittivity and Born charges with their ground state (3 atoms, 7×7×7 k-mesh, 10×10×10 k-mesh for the density and further k-points of its own for the field's response): 22 s on 4 vCPUs (AMD EPYC).", "Our DFT code, RPA@r²SCAN dielectric matrix at one q-point with its ground state (3 atoms, 2×2×2 k-mesh, 477 empty bands, 150 eV screening cutoff): 3 s on 4 vCPUs (Intel Xeon).", "Our DFT code, DD-RSH-CAM single point (3 atoms, 7×7×7 k-mesh): 10 s on 16 vCPUs (AMD EPYC).", "Our DFT code, DD-RSH-CAM's screened stand-in single point with band energies (3 atoms, 7×7×7 k-mesh, bands at 2 k-points): 17 s on 16 vCPUs (AMD EPYC).", "Our DFT code, r²SCAN single point (3 atoms, 6×6×6 k-mesh): 4 s on 4 vCPUs (AMD EPYC).", "Our DFT code, HSE06 single point with band energies (3 atoms, 7×7×7 k-mesh, bands at 2 k-points): 19 s on 16 vCPUs (AMD EPYC).", "Our DFT code, r²SCAN single point with band energies (3 atoms, 7×7×7 k-mesh, bands at 4 k-points): 5 s on 4 vCPUs (AMD EPYC).", "Our DFT code, r²SCAN DFPT Γ-point phonons, permittivity and Born charges with their ground state (3 atoms, 7×7×7 k-mesh, 10×10×10 k-mesh for the density and further k-points of its own for the field's response): 20 s on 4 vCPUs (AMD EPYC).", "pydefect, finite-size charge corrections, 47 runs: 2 to 3 s each on 4 vCPUs, summing to 1.7 min.", "Its runs, timed or not, include those on the perfect crystal, and the semilocal search for the defect's structures."]}}